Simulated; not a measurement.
{"title": "SiF₂ leaving (*Ge)(*GeF)(*Si)SiF, with its neighbour's F, on bare Si₀.₅Ge₀.₅(100), with buckled dimers (p(2×2)) (after 1 F₂)", "sort": "elimination of a divalent product", "process": "chemical etching, by neutral molecules or atoms in a vacuum, with no ions, light or solvent", "equation": "(*Ge)(*GeF)(*Si)SiF → the surface without it + SiF₂(g)", "notation": "A star marks an atom that is bound to the rest of the solid, a dot a dangling bond, and (g) one molecule or atom in the gas.", "surface": "bare Si₀.₅Ge₀.₅(100), with buckled dimers (p(2×2)). The surface had already been through *Si + *Ge + F₂(g) → *Si–F + *Ge–F. Each earlier step gave the lowest such product that a search found, whatever its barrier.", "series": [{"series": "A surface atom takes its neighbour's end group and leaves with two (the earlier steps: 1 × F₂; the group that moves: F)", "what_changes": "the surface and its site", "here": "bare Si₀.₅Ge₀.₅(100), with buckled dimers (p(2×2)); Si"}, {"series": "A surface atom takes its neighbour's end group and leaves with two (the surface: bare Si₀.₅Ge₀.₅(100), with buckled dimers (p(2×2)); the earlier steps: 1 × X₂; the group that moves: X; the atom: Si)", "what_changes": "the halogen X", "here": "F"}], "method": {"slab": "The slab was cut from the bulk crystal, with 7 atomic layers and an H-capped back. The lowest 2 layers and their H are held. For this record DFT relaxed all but the 32 held atoms of the slab's 74 (Ge₂₈Si₂₈H₁₆F₂), in a periodic cell of 11.07 by 11.07 Å at 90° (1.22 nm²) that is 25 Å high. The cell's sides and the held atoms' places were set beforehand, with our DFT code, another plane-wave PAW code.", "dft": "Plane-wave PAW DFT in VASP 6.6.1, with a cutoff of 500 eV, a 2×2 mesh of k-points shifted from Γ by 0.5 and 0.5 of a step, Gaussian smearing of 0.01 eV and a dipole correction. Each gas is one molecule in a box, at the same cutoff. The PAW datasets are VASP's F_GW_new, Ge_GW, Ge_d, H_GW and Si, whose projectors are applied in real space on slabs. Of an element's two, the one with the d shell as valence is for its atoms in the bonds that the search named, those that leave, those bound to N, O or F before the step, and a gas's. Structures were converged on r²SCAN+rVV10's own forces, to 0.03 eV/Å unless a doubt says otherwise, by our optimiser, in which a learned potential only chooses the next point. Each energy is then a single point from a fresh start, with its total moment held at a whole number. Where a closed shell on a slab had orbitals that polarise easily, or a narrow gap, a start with opposed moments was tried too, and a triplet if that won, if the gap was narrow or, in r²SCAN+rVV10, if one atom had filled and empty levels close together. A molecule with a small gap was tried at other total moments. Other methods began from r²SCAN+rVV10's moments, and on a slab kept an open shell's total. The lowest state is given, and that search can miss a lower one. The values in HSE06-D3(BJ), rev-vdW-DF2 and RPBE are such single points on r²SCAN+rVV10's structures, and not those methods' own minima or saddles. RPBE has no dispersion term, so can put a state that dispersion binds, as it does a large adsorbed molecule, far too high. Short launches in RPBE start each run, seed its spins, and print the charges of r²SCAN+rVV10's orbitals, which they then hold still. Their energies and forces, of which VASP can warn, aren't used. HSE06's exact exchange is on VASP's coarser grid (PRECFOCK = Fast), which by an estimate puts about 1% of such cases off by 0.02 to 0.05 eV, or over 10% of a small value.", "search": "Paths were searched with the potential PET-MAD (PET-MAD-S 1.6, learned from r²SCAN without spin), with D3(BJ) added. From 3 choices of reacting atoms it relaxed 97 poses with the bonds half made, tried to climb from 7 of them to saddles, and drove the bonds from 10 other starts, and found 4 paths, repeats included. The choices were of these sorts: directly; with the two other neighbours drawn together; with the giver drawn towards the vacancy. 4 of the lowest paths were then tried in DFT. The record gives the lowest, preferring those without side reactions. Each saddle has a negative curvature in DFT, and was followed down on both sides. A lower path, or another reaction altogether, may exist. Beside those counts, a second search from 26 new starts, with another learned potential, offered DFT two further paths. The lowest product was also sought by a second search, from new starts.", "zero_point_terms": "They are harmonic, from the vibrations of 14 atoms at and around the reacting bonds, with all the others held. DFT's are from central differences of 0.03 Å, which soften the turning of an X–H, so that a free H₂'s or HF's reads up to about 200i cm⁻¹. "}, "known_errors": ["Against seven measured activation energies of eliminations from silanes, halodisilanes and germanes in the gas, r²SCAN+rVV10 with zero-point terms was off by 0.18 eV on average (8%), and missed our mark on the changes between like reactions (0.28 eV off, or about 100% of their mean size). On those molecules ωB97M-V (7%) and CCSD(T) (5%) met our marks. Taking SiF₂, SiCl₂, GeCl₂ or GeBr₂ out of a whole dimer on a perfect (100) terrace needed about twice the energy that their measured desorption temperatures imply (2.1 eV or 93% more, for an assumed prefactor of 10¹⁴ per second), which missed our mark, so a real face probably loses them by another route. These checks, and any counts of repeated searches, are from calculations in our DFT code, another code. The quickest 26 of 28 steps that were searched afresh in both codes had the same sort of outcome, though in one a search found only a part of the path. Their r²SCAN+rVV10 barriers and other energies differed by a mean 0.018 eV (under 2%), and by at most 0.05 eV but for two reaction energies (0.13 and 0.28 eV), whose searches probably found different products. The other 2 weren't compared.", "In a random 44 steps with a whole barrier, a harder search from another seed moved that by a mean 0.04 eV (3%), and lowered no highest saddle by over 0.05 eV, but in two it found only a barrier 0.3 or 0.5 eV (5 or 48%) higher. Of eight with a partial or stray path, it lowered one by 1.05 eV (75% of those barriers' mean). Of 11 with no barrier, it gave a saddle in one. ", "Energies are electronic ones, extrapolated to no smearing, with no zero-point, thermal or entropy terms and no spin–orbit coupling. They hold for this slab and coverage, and the slab's size wasn't varied for this case.", "A surface that earlier steps prepared may not be in its lowest form. "], "doubts": ["This takes an atom from a perfect terrace, and leaves its neighbour stranded beside the vacancy. On a real face that neighbour can move away, and atoms at steps and defects can leave first, which weren't calculated.", "The alloy is one random arrangement, with each layer half Ge and every dimer Si–Ge, whereas Ge gathers at a real face."], "reacting_bonds": {"mechanism_searched": "The reacting Si atom takes F from a neighbour to which it's bonded, and parts from all three of its neighbours. It may rest on others before it desorbs.", "site_and_mechanism": "with the two other neighbours drawn together", "bonds_to_form": ["Si49–F74"], "bonds_to_break": ["Ge52–F74", "Si49–Ge41", "Si49–Si42", "Si49–Ge52"], "pairs_that_the_search_drew_together": ["Ge41–Si42"]}, "outcome": "Two saddles were found on the path. The step's largest rise is from the surface before the step to the products apart. The group first moves to another site (Si49–Ge50 formed), so the saddles are those of that move, and not of its leaving.", "values": [{"quantity": "barrier, for a move to another site", "definition": "The energy of saddle 2 less that of the surface before the step. It's the path's largest rise from a minimum to a later saddle. Each method takes its own largest such value, among the sound states that it calculated, so in rev-vdW-DF2 it's from intermediate 1 to saddle 2.", "eV": {"r²SCAN+rVV10": 2.89, "HSE06-D3(BJ)": 2.87, "rev-vdW-DF2": 2.29, "RPBE": 2.35}, "agreement": "The slab's 3 methods with dispersion span 0.60 eV, or 21% of r²SCAN+rVV10's value.", "zero_point_term_to_add_eV": {"r²SCAN+rVV10": -0.08}}, {"quantity": "reverse barrier, for a move to another site", "definition": "The energy of saddle 1 less that of intermediate 1. It's the largest such rise on the way back from the path's end.", "eV": {"r²SCAN+rVV10": 1.02, "HSE06-D3(BJ)": 1.09, "rev-vdW-DF2": 0.98, "RPBE": 0.88}, "agreement": "The slab's 3 methods with dispersion span 0.11 eV, or 11% of r²SCAN+rVV10's value.", "zero_point_term_to_add_eV": {"r²SCAN+rVV10": -0.02}}, {"quantity": "largest rise", "definition": "Each method's own largest rise from one state to a later one, between the reactants and the products, among the states that it calculated. In r²SCAN+rVV10 it's from the surface before the step to the products apart.", "eV": {"r²SCAN+rVV10": 3.33, "HSE06-D3(BJ)": 3.39, "rev-vdW-DF2": 2.62, "RPBE": 2.35}, "agreement": "The slab's 3 methods with dispersion span 0.77 eV, or 23% of r²SCAN+rVV10's value.", "zero_point_term_to_add_eV": {"r²SCAN+rVV10": -0.09}}, {"quantity": "reaction energy", "definition": "The energy of the products apart less that of the surface before the step. It's negative where the step releases energy. The surface after is the lowest of 4 relaxed forms.", "eV": {"r²SCAN+rVV10": 3.33, "HSE06-D3(BJ)": 3.39, "rev-vdW-DF2": 2.6, "RPBE": 2.16}, "agreement": "The slab's 3 methods with dispersion agree on the sign, and span 0.79 eV, or 24% of r²SCAN+rVV10's value. RPBE, without dispersion, has the same sign as r²SCAN+rVV10.", "zero_point_term_to_add_eV": {"r²SCAN+rVV10": -0.09}}, {"quantity": "reaction energy before anything leaves, for a move to another site", "definition": "The energy of the path's end less that of the surface before the step.", "eV": {"r²SCAN+rVV10": 2.65, "HSE06-D3(BJ)": 2.69, "rev-vdW-DF2": 2.08, "RPBE": 2.09}, "agreement": "The slab's 3 methods with dispersion agree on the sign, and span 0.61 eV, or 23% of r²SCAN+rVV10's value. RPBE, without dispersion, has the same sign as r²SCAN+rVV10.", "zero_point_term_to_add_eV": {"r²SCAN+rVV10": -0.08}}, {"quantity": "desorption energy of what leaves", "definition": "The energy of the products apart less that of the path's end. It includes the surface's relaxation afterwards, and no barrier to it was searched for.", "eV": {"r²SCAN+rVV10": 0.68, "HSE06-D3(BJ)": 0.7, "rev-vdW-DF2": 0.52, "RPBE": 0.07}, "agreement": "The slab's 3 methods with dispersion agree on the sign, and span 0.18 eV, or 26% of r²SCAN+rVV10's value. RPBE, without dispersion, has the same sign as r²SCAN+rVV10.", "zero_point_term_to_add_eV": {"r²SCAN+rVV10": -0.02}}], "notes": ["Where two minima follow each other on the path, the saddle between them wasn't located. They can differ in conformation or in bonding.", "A separate search over sites and conformers found no product of this equation alone that lies more than 0.05 eV below this path's."], "states": {"about": "All of these are r²SCAN+rVV10's, unless a key names another method. An atom's number is its place in the cell, and a bonded neighbour is any atom within about 1.3 times the sum of the covalent radii, which at a saddle can be a mere contact. Energies count from the surface before the step, with any arriving gas far away. An imaginary wavenumber is from DFT's curvature along a direction that the optimiser's model gave, so its size is roughly a lower limit. An atom's moment is that within its Voronoi cell. A slab's gap and edges are those of the whole thin slab at its k-points, surface states and underside included, so they aren't the material's own. Those points omit Γ, so they can overstate even the slab's gap, and serve only to compare states. Where a molecule has no bound empty level, its LUMO is a state of its box. The dipole is the whole cell's, and is positive where its positive end is on top. Bader's charges are left out where their basins were doubtful, and on a slab with covalent bonds between like atoms, where their signs can mislead. Hirshfeld's are on another scale, and are usually several times smaller. ", "in_order": [{"state": "the surface before the step", "is": "a minimum", "energy_eV": 0.0, "lengths_Å": {"Si49–F74": 3.51, "Ge52–F74": 1.76, "Si49–Ge41": 2.41, "Si49–Si42": 2.36, "Si49–Ge52": 2.47, "Ge41–Si42": 4.09}, "bonded_neighbours_Å": {"Ge41": "Si49 2.41, Ge36 2.45, Ge33 2.46, Ge56 2.54", "Si42": "Si37 2.36, Si49 2.36, Si34 2.38, Ge50 2.49", "Si49": "F73 1.61, Si42 2.36, Ge41 2.41, Ge52 2.47", "Ge52": "F74 1.76, Ge44 2.45, Ge45 2.46, Si49 2.47", "F74": "Ge52 1.76"}, "hirshfeld_charges_e": {"Ge41": -0.02, "Si42": -0.02, "Si49": 0.19, "Ge52": 0.19, "F74": -0.26}, "gap_eV": {"r²SCAN+rVV10": 0.66, "HSE06-D3(BJ)": 1.04}, "band_edges_from_the_vacuum_eV": {"r²SCAN+rVV10": {"highest_filled": -5.73, "lowest_empty": -5.07}, "HSE06-D3(BJ)": {"highest_filled": -5.91, "lowest_empty": -4.87}}, "dipole_e_Å": -0.51}, {"state": "the path's start", "is": "a minimum", "energy_eV": 0.0, "lengths_Å": {"Si49–F74": 3.5, "Ge52–F74": 1.76, "Si49–Ge41": 2.41, "Si49–Si42": 2.36, "Si49–Ge52": 2.47, "Ge41–Si42": 4.1}}, {"state": "saddle 1", "is": "a saddle", "energy_eV": 1.12, "lengths_Å": {"Si49–F74": 2.09, "Ge52–F74": 1.96, "Si49–Ge41": 2.41, "Si49–Si42": 2.36, "Si49–Ge52": 2.43, "Ge41–Si42": 4.13}, "angles_deg": {"Ge52–F74–Si49": 74, "Ge41–Si49–F74": 117, "Si42–Si49–F74": 113, "Ge52–Si49–F74": 51}, "imaginary_wavenumber_per_cm": 221, "bonded_neighbours_Å": {"Ge41": "Si49 2.41, Ge36 2.45, Ge33 2.46, Ge56 2.53", "Si42": "Si49 2.36, Si37 2.37, Si34 2.38, Ge50 2.49", "Si49": "F73 1.61, F74 2.09, Si42 2.36, Ge41 2.41, Ge52 2.43", "Ge52": "F74 1.96, Si49 2.43, Ge44 2.44, Ge45 2.44", "F74": "Ge52 1.96, Si49 2.09"}, "hirshfeld_charges_e": {"Ge41": -0.02, "Si42": -0.02, "Si49": 0.22, "Ge52": 0.15, "F74": -0.21}, "gap_eV": {"r²SCAN+rVV10": 0.7, "HSE06-D3(BJ)": 1.07}, "dipole_e_Å": -0.4}, {"state": "intermediate 1", "is": "a minimum", "energy_eV": 0.1, "lengths_Å": {"Si49–F74": 1.6, "Ge52–F74": 3.05, "Si49–Ge41": 2.41, "Si49–Si42": 2.37, "Si49–Ge52": 3.0, "Ge41–Si42": 4.08}, "bonded_neighbours_Å": {"Ge41": "Si49 2.41, Ge36 2.45, Ge33 2.46, Ge56 2.52", "Si42": "Si37 2.36, Si49 2.37, Si34 2.38, Ge50 2.48", "Si49": "F74 1.60, F73 1.62, Si42 2.37, Ge41 2.41", "Ge52": "Ge44 2.44, Ge45 2.45", "F74": "Si49 1.60"}, "hirshfeld_charges_e": {"Ge41": -0.02, "Si42": -0.02, "Si49": 0.28, "Ge52": 0.12, "F74": -0.2}, "gap_eV": {"r²SCAN+rVV10": 0.69, "HSE06-D3(BJ)": 1.06}, "dipole_e_Å": -0.31}, {"state": "intermediate 2", "is": "a minimum", "energy_eV": 0.1, "lengths_Å": {"Si49–F74": 1.62, "Ge52–F74": 4.63, "Si49–Ge41": 2.41, "Si49–Si42": 2.37, "Si49–Ge52": 3.01, "Ge41–Si42": 4.07}}, {"state": "saddle 2", "is": "a saddle", "energy_eV": 2.89, "lengths_Å": {"Si49–F74": 1.63, "Ge52–F74": 4.08, "Si49–Ge41": 4.71, "Si49–Si42": 3.28, "Si49–Ge52": 4.11, "Ge41–Si42": 4.23}, "angles_deg": {"Ge52–F74–Si49": 80, "Ge41–Si49–F74": 32, "Si42–Si49–F74": 74, "Ge52–Si49–F74": 77}, "bonded_neighbours_Å": {"Ge41": "Ge36 2.42, Ge33 2.47, Ge56 2.53", "Si42": "Si37 2.32, Si34 2.37, Ge50 2.47", "Si49": "F73 1.62, F74 1.63", "Ge52": "Ge44 2.53, Ge45 2.55", "F74": "Si49 1.63"}, "hirshfeld_charges_e": {"Ge41": 0.03, "Si42": 0.01, "Si49": 0.3, "Ge52": 0.11, "F74": -0.2}, "moments_muB": {"cell": 0.0, "Si42": -0.35, "Ge41": 0.28}, "gap_eV": {"r²SCAN+rVV10": 0.4, "HSE06-D3(BJ)": 0.61}, "dipole_e_Å": -0.21}, {"state": "the path's end", "is": "a minimum", "energy_eV": 2.65, "lengths_Å": {"Si49–F74": 1.63, "Ge52–F74": 4.95, "Si49–Ge41": 6.55, "Si49–Si42": 4.01, "Si49–Ge52": 5.56, "Ge41–Si42": 4.0}, "bonded_neighbours_Å": {"Ge41": "Ge36 2.42, Ge33 2.47, Ge56 2.55", "Si42": "Si37 2.32, Si34 2.38, Ge50 2.44", "Si49": "F74 1.63, F73 1.65, Ge50 2.71", "Ge52": "Ge44 2.54, Ge45 2.55", "F74": "Si49 1.63"}, "hirshfeld_charges_e": {"Ge41": 0.02, "Si42": 0.02, "Si49": 0.23, "Ge52": 0.12, "F74": -0.21}, "moments_muB": {"cell": 0.0, "Si42": -0.32, "Ge41": 0.29}, "gap_eV": {"r²SCAN+rVV10": 0.37, "HSE06-D3(BJ)": 0.6}, "dipole_e_Å": -0.34, "other_bonds_since_the_reactants": "Si49–Ge50 formed"}, {"state": "the surface after the step", "is": "a minimum", "lengths_Å": {"Ge41–Si42": 4.17}, "bonded_neighbours_Å": {"Ge41": "Ge36 2.43, Ge33 2.53, Ge56 2.60", "Si42": "Si37 2.33, Si34 2.36, Ge50 2.40", "Ge52": "Ge44 2.52, Ge45 2.60"}, "hirshfeld_charges_e": {"Ge41": -0.04, "Si42": 0.07, "Ge52": 0.1}, "gap_eV": {"r²SCAN+rVV10": 0.49, "HSE06-D3(BJ)": 0.71}, "band_edges_from_the_vacuum_eV": {"r²SCAN+rVV10": {"highest_filled": -4.99, "lowest_empty": -4.51}, "HSE06-D3(BJ)": {"highest_filled": -5.04, "lowest_empty": -4.33}}, "dipole_e_Å": -0.16}, {"state": "the leaving gas", "is": "a molecule of SiF₂", "lengths_Å": {"Si49–F74": 1.6}, "bonded_neighbours_Å": {"Si49": "F73 1.60, F74 1.60", "F74": "Si49 1.60"}, "hirshfeld_charges_e": {"Si49": 0.41, "F74": -0.21}, "homo_lumo_gap_eV": {"r²SCAN+rVV10": 4.47, "HSE06-D3(BJ)": 5.39}}]}, "structures": {"about": "Positions in Å of the reacting groups and the atoms that hold them, with the vacuum along +z. The minima and saddles are r²SCAN+rVV10's. The slab is periodic in its plane, so two bonded atoms may be printed a cell apart.", "the path's start": "Ge33 2.73 5.47 12.64; Si34 5.55 8.32 12.66; Ge36 5.51 2.81 12.40; Si37 8.23 5.56 12.37; Ge41 4.14 4.01 14.03; Si42 7.03 6.91 13.89; Ge44 6.89 1.43 13.97; Ge45 9.68 4.26 13.83; Si49 5.97 5.16 15.07; Ge50 8.64 7.89 15.52; Ge52 7.74 3.43 15.10; Ge56 3.10 2.27 15.55; F73 5.65 5.57 16.60; F74 8.20 3.05 16.75", "saddle 1": "Ge33 2.72 5.47 12.64; Si34 5.55 8.33 12.67; Ge36 5.49 2.79 12.42; Si37 8.25 5.58 12.40; Ge41 4.12 4.02 14.05; Si42 7.03 6.94 13.91; Ge44 6.87 1.33 14.02; Ge45 9.76 4.26 13.86; Si49 5.88 5.27 15.12; Ge50 8.64 7.92 15.53; Ge52 7.56 3.58 14.67; Ge56 3.08 2.28 15.56; F73 5.26 5.93 16.45; F74 7.12 4.25 16.46", "saddle 2": "Ge33 2.74 5.49 12.67; Si34 5.53 8.32 12.68; Ge36 5.51 2.79 12.37; Si37 8.25 5.53 12.37; Ge41 4.15 3.95 14.00; Si42 7.12 6.96 13.81; Ge44 6.94 1.51 14.03; Ge45 9.59 4.16 13.92; Si49 5.99 7.19 16.88; Ge50 8.66 7.86 15.51; Ge52 7.38 3.75 15.12; Ge56 3.16 2.27 15.60; F73 5.72 8.79 16.81; F74 4.72 6.72 15.97", "the path's end": "Ge33 2.74 5.49 12.66; Si34 5.52 8.31 12.68; Ge36 5.52 2.81 12.36; Si37 8.24 5.53 12.36; Ge41 4.20 4.01 14.00; Si42 7.01 6.85 13.83; Ge44 6.94 1.55 14.02; Ge45 9.59 4.17 13.90; Si49 7.07 8.89 17.29; Ge50 8.65 7.82 15.36; Ge52 7.42 3.76 15.18; Ge56 3.18 2.29 15.59; F73 6.97 10.31 16.45; F74 5.75 8.18 16.65"}, "run_times": ["search for the lowest product with the learned potential PET-MAD and D3(BJ), 2 runs (74 atoms): 154 to 204 s each on 16 vCPUs (AMD EPYC).", "r²SCAN+rVV10 relaxation in VASP, with the learned potential PET-MAD choosing the steps (72 atoms): 649 s on 16 vCPUs (AMD EPYC).", "r²SCAN+rVV10 single point in VASP, after a rough start in RPBE, 20 runs (71 to 74 atoms): 1,041 to 2,537 s each on 32 vCPUs (AMD EPYC, Intel Xeon).", "r²SCAN+rVV10 relaxation of a molecule in VASP, with the learned potential PET-MAD choosing the steps, 2 runs (2 to 3 atoms): 123 to 145 s each on 8 vCPUs (AMD EPYC).", "r²SCAN+rVV10 single point of a molecule in VASP, after a rough start in RPBE, 2 runs (2 to 3 atoms): 92 to 95 s each on 8 vCPUs (AMD EPYC).", "r²SCAN+rVV10 relaxation in VASP, with the learned potential PET-MAD choosing the steps, 12 runs (71 to 74 atoms): 403 to 4,684 s each on 32 vCPUs (AMD EPYC, Intel Xeon).", "relaxations with the learned potential PET-MAD and D3(BJ) (74 atoms): 79 s on 8 vCPUs (AMD EPYC).", "search for the step's paths with the learned potential PET-MAD and D3(BJ) (74 atoms): 2,120 s on 16 vCPUs (AMD EPYC).", "starts for a second search with the learned potential PET-MAD and D3(BJ) (74 atoms): 280 s on 8 vCPUs (AMD EPYC).", "searches for saddles and their ends with a learned potential, and not DFT (74 atoms): 131 s on one shared H100.", "single points on a second search's paths with the learned potential PET-MAD and D3(BJ) (74 atoms): 73 s on 4 vCPUs (Intel Xeon).", "r²SCAN+rVV10 search for saddles and their ends in VASP, with the learned potential PET-MAD choosing the steps (74 atoms): 22,065 s on 32 vCPUs (AMD EPYC).", "first guesses at the step's saddles with the learned potential PET-MAD and D3(BJ) (74 atoms): 165 s on 16 vCPUs (Intel Xeon).", "relaxations with a learned potential, and not DFT (71 atoms): 8 s on one shared H100.", "checks of the proposed structures with the learned potential PET-MAD and D3(BJ) (74 atoms): 37 s on 8 vCPUs (AMD EPYC).", "rev-vdW-DF2 single point of a molecule in VASP, after a rough start in RPBE (3 atoms): 36 s on 8 vCPUs (Intel Xeon).", "RPBE single point of a molecule in VASP, after a rough start in RPBE (3 atoms): 22 s on 8 vCPUs (Intel Xeon).", "HSE06-D3(BJ) single point of a molecule in VASP, after a rough start in RPBE (3 atoms): 29 s on 8 vCPUs (Intel Xeon).", "rev-vdW-DF2 single point in VASP, after a rough start in RPBE, 4 runs (71 to 74 atoms): 567 to 1,498 s each on 16 vCPUs (AMD EPYC).", "RPBE single point in VASP, after a rough start in RPBE, 4 runs (71 to 74 atoms): 419 to 1,070 s each on 16 vCPUs (AMD EPYC).", "HSE06-D3(BJ) single point in VASP, after a rough start in RPBE, 6 runs (71 to 74 atoms): 622 to 2,462 s each on 32 vCPUs (AMD EPYC, Intel Xeon).", "rev-vdW-DF2 single point in VASP, after a rough start in RPBE, 2 runs (74 atoms): 358 to 918 s each on 32 vCPUs (AMD EPYC).", "RPBE single point in VASP, after a rough start in RPBE, 2 runs (74 atoms): 245 to 282 s each on 32 vCPUs (AMD EPYC).", "r²SCAN+rVV10 force constants by finite differences in VASP, 6 runs (71 to 74 atoms): 4,987 to 11,515 s each on 32 vCPUs (AMD EPYC, Intel Xeon).", "r²SCAN+rVV10 force constants by finite differences in VASP (3 atoms): 426 s on 8 vCPUs (Intel Xeon)."]}